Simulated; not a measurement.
{"material": "amorphous Nd₀.₅Zn₀.₅O₀.₉₁N₀.₂₃ on monolayer WSe₂", "family": "amorphous insulators on monolayer channels", "design": {"channel": "WSe2", "host": "Zn", "guest": "Nd", "share": 0.5, "nitrogen": 0.2}, "what": "one periodic stack of amorphous Nd₀.₅Zn₀.₅O₀.₉₁N₀.₂₃ and monolayer WSe₂, with two interfaces", "formula": "Nd31W12Zn31H8N15O59Se24", "method": "A stack is periodic, with one perfect trigonal prismatic sheet of 12 formula units between the two faces of a film of the insulator. The film was melted and quenched alone by the learned potential PET-MAD, with every mass set to 25 u, and four hydrogens on each face, which extra anions balance (two H₂O in an oxide). Restraints kept it within 21 Å, the anions apart, and each hydrogen on an anion near its face. That potential, with D3's dispersion, laid the sheet on the film and set the stack's height. Then r²SCAN+rVV10 relaxed its atoms for up to about eight steps at Γ, and r²SCAN at one other k-point lined up the sheet and the film's middle by the potentials at their atoms. The insulator's edges are medians over 5 cells of the glass alone, which PET-MAD quenched and r²SCAN relaxed. They are from PBE0 with 1/ε∞ of exact exchange, in one snapshot of PET-MAD's zero-point and 300 K vibrations. The sheet is cut from the 2H crystal, as r²SCAN+rVV10 relaxes that. Its edges are the free sheet's in HSE06, each moved as spin–orbit coupling moves r²SCAN's. The code is our DFT code, but for the crystal, the spin–orbit shifts and the glass's ε∞, which are VASP's.", "check_against_measurements": {"summary": "This method failed its check, against 20 barriers for holes by photoemission on MoS₂ and WS₂ of one or more layers. A change of insulator was 1.31 eV off (root mean square), where 0.5 was allowed and predicting no change gives 1.28. The values were 1.0 eV off, and the worst, one each of TiO₂ and ZnO, 2.5 eV. Three changes of channel on silica were 0.95 eV off, against 0.57. Six conduction edges by internal photoemission were from 0.4 eV too low to 1.4 eV too high. These figures are from before hydrogen was tethered to the anions in the melt. The channel's gap, which the barrier for electrons subtracts, is unchecked, as are the density, the permittivity and the bonds.", "properties": {}}, "known_limit": "Where our DFT code holds a lanthanide's 4f shell in the core, it uses pslibrary's PAW files with an added f projector. That projector was set by agreement with VASP, so a repeat in VASP isn't wholly independent.", "caveats": ["The barriers rest on the dipoles of the film's faces, which the potential and the assumed amount of hydrogen set, and the standard errors leave that out. The potential feels no long-range field, and nothing keeps a film unpolarised. So a stack's barriers are for the film's middle, between faces whose own can differ by 2 eV. An insulator that is grown on a sheet may meet it quite differently, and its screening of the sheet's gap isn't included.", "A stack has a gap if r²SCAN gives it over 0.3 eV at its one k-point. The others are averaged in, and the mean is unsound if they are the majority.", "The learned potential treated Nd as La. DFT has Nd with its 4f shell in the core, so the edges leave out any 4f levels.", "By our own rule, a cell is partly crystallised if its cations' strongest Bragg peak is over half a perfect crystal's. Glassy ones have 0.15 to 0.4 of it, and some lie between.", "The hybrid's gaps of these glasses can miss those of real films by about 2 eV either way. Silica's is 9.9 eV against a measured 8.9 (Afanas'ev and Stesmans, 2000).", "The quick quench leaves defects in some films, such as molecules of water, or silicon with under four anions."], "this_stack": {"electron_barrier_ev": 1.381, "hole_barrier_ev": -0.003, "r2scan_gap_at_one_k_point_ev": 0.783}, "mean_of_all_stacks": {"electron_barrier_ev": 1.519, "hole_barrier_ev": -0.146, "percent_with_a_gap": 81.25}, "partly_crystallised": false, "strongest_bragg_peak_of_the_cations": 0.157, "closest_pair_across_without_hydrogen": {"atoms": "Se–O", "angstrom": 2.88}, "hydrogens_on_no_anion": 0, "oxygens_with_two_or_more_hydrogens": 0, "quench_ps": 15.0, "structure_from_learned_potential": {"lattice_angstrom": [[11.424, 0.0, 0.0], [-5.712, 9.894, 0.0], [0.0, 0.0, 26.868]], "sites_fractional": [["W", 0.1585, 0.6641, 0.0571], ["Se", 0.8233, 0.3293, 0.9948], ["Se", 0.8232, 0.3269, 0.1178], ["W", 0.3261, 0.9965, 0.0571], ["Se", 0.9904, 0.6635, 0.9954], ["Se", 0.9926, 0.6637, 0.1189], ["W", 0.1577, 0.1632, 0.0582], ["Se", 0.8239, 0.8299, 0.9988], ["Se", 0.826, 0.8306, 0.1209], ["W", 0.3244, 0.4969, 0.0585], ["Se", 0.9879, 0.1591, 0.9968], ["Se", 0.9897, 0.164, 0.1189], ["W", 0.4901, 0.8301, 0.0584], ["Se", 0.1586, 0.4967, 0.9957], ["Se", 0.1552, 0.4958, 0.119], ["W", 0.4906, 0.3293, 0.0581], ["Se", 0.158, 0.9972, 0.996], ["Se", 0.1603, 0.9963, 0.1188], ["W", 0.6565, 0.6633, 0.0595], ["Se", 0.3244, 0.33, 0.9968], ["Se", 0.3241, 0.3298, 0.1203], ["W", 0.8216, 0.9959, 0.059], ["Se", 0.4916, 0.6635, 0.997], ["Se", 0.4896, 0.664, 0.1211], ["W", 0.6556, 0.1617, 0.0569], ["Se", 0.3252, 0.8297, 0.9949], ["Se", 0.3231, 0.8295, 0.1199], ["W", 0.8243, 0.4964, 0.0573], ["Se", 0.4905, 0.1641, 0.9948], ["Se", 0.4909, 0.1627, 0.1197], ["W", 0.9923, 0.83, 0.058], ["Se", 0.657, 0.4984, 0.997], ["Se", 0.6578, 0.4957, 0.1201], ["W", 0.9901, 0.3292, 0.0568], ["Se", 0.6566, 0.9949, 0.996], ["Se", 0.6556, 0.9975, 0.1206], ["Nd", 0.5427, 0.5544, 0.6925], ["Zn", 0.8121, 0.964, 0.5282], ["Nd", 0.3603, 0.6356, 0.4306], ["O", 0.8876, 0.435, 0.3111], ["Nd", 0.7096, 0.126, 0.2727], ["Zn", 0.2662, 0.6144, 0.5429], ["Zn", 0.0357, 0.3409, 0.8544], ["Zn", 0.433, 0.3895, 0.2755], ["N", 0.8256, 0.7423, 0.801], ["O", 0.4768, 0.5634, 0.3878], ["O", 0.1172, 0.353, 0.7257], ["N", 0.7588, 0.9476, 0.2541], ["Zn", 0.0649, 0.5979, 0.3091], ["Nd", 0.7989, 0.7109, 0.8878], ["Zn", 0.1531, 0.2805, 0.7816], ["O", 0.82, 0.6418, 0.3523], ["O", 0.5313, 0.5989, 0.8682], ["O", 0.7425, 0.4684, 0.8772], ["O", 0.9603, 0.9183, 0.5373], ["Zn", 0.9173, 0.0811, 0.2195], ["Zn", 0.5719, 0.6816, 0.5205], ["Nd", 0.3768, 0.0093, 0.328], ["O", 0.9487, 0.8383, 0.4286], ["N", 0.1661, 0.5787, 0.25], ["N", 0.987, 0.1419, 0.8145], ["O", 0.8438, 0.4772, 0.2135], ["O", 0.098, 0.7035, 0.8102], ["O", 0.6512, 0.2224, 0.7761], ["O", 0.1508, 0.0213, 0.6364], ["N", 0.3074, 0.3021, 0.6073], ["O", 0.404, 0.8521, 0.3923], ["Nd", 0.5972, 0.8009, 0.8056], ["Nd", 0.108, 0.3051, 0.6459], ["N", 0.3806, 0.5363, 0.5193], ["N", 0.3608, 0.5681, 0.6513], ["Nd", 0.8584, 0.223, 0.7488], ["O", 0.8359, 0.0417, 0.4613], ["O", 0.5668, 0.3823, 0.3213], ["O", 0.9228, 0.1, 0.6812], ["Zn", 0.2035, 0.3788, 0.4947], ["Zn", 0.4779, 0.1619, 0.4444], ["O", 0.5898, 0.1035, 0.4728], ["O", 0.9816, 0.6609, 0.5839], ["O", 0.3472, 0.1565, 0.2694], ["O", 0.0334, 0.0143, 0.3408], ["Nd", 0.2013, 0.1035, 0.5562], ["Nd", 0.8556, 0.4998, 0.661], ["O", 0.8735, 0.3358, 0.8357], ["O", 0.1248, 0.2835, 0.9035], ["O", 0.3006, 0.7633, 0.5802], ["O", 0.6997, 0.4829, 0.7255], ["Zn", 0.2249, 0.461, 0.2686], ["Nd", 0.3809, 0.3345, 0.3858], ["Nd", 0.5688, 0.7617, 0.2823], ["Zn", 0.3183, 0.1309, 0.7696], ["Zn", 0.2448, 0.9287, 0.4502], ["O", 0.1816, 0.3201, 0.4193], ["O", 0.9283, 0.2522, 0.2397], ["O", 0.9578, 0.4716, 0.7319], ["Zn", 0.6017, 0.2927, 0.719], ["Nd", 0.8544, 0.5261, 0.7926], ["O", 0.792, 0.376, 0.5475], ["O", 0.5988, 0.1422, 0.3503], ["Zn", 0.9852, 0.4354, 0.2277], ["Nd", 0.6028, 0.3959, 0.5402], ["O", 0.665, 0.9652, 0.7387], ["O", 0.577, 0.785, 0.4587], ["Zn", 0.386, 0.475, 0.8213], ["O", 0.3811, 0.0441, 0.8234], ["O", 0.4669, 0.1565, 0.5734], ["O", 0.8307, 0.1239, 0.3451], ["O", 0.2766, 0.7818, 0.6989], ["N", 0.709, 0.2363, 0.669], ["O", 0.0837, 0.1982, 0.5142], ["O", 0.1636, 0.5635, 0.3718], ["O", 0.5617, 0.5664, 0.2501], ["Zn", 0.3761, 0.7387, 0.6447], ["Nd", 0.9821, 0.7418, 0.5017], ["O", 0.6523, 0.0265, 0.8476], ["Zn", 0.2717, 0.8514, 0.8252], ["N", 0.2559, 0.3414, 0.303], ["O", 0.7482, 0.8887, 0.8905], ["Nd", 0.476, 0.9713, 0.546], ["O", 0.7213, 0.7779, 0.675], ["Zn", 0.8311, 0.0617, 0.8513], ["Zn", 0.306, 0.7579, 0.2469], ["Nd", 0.879, 0.2533, 0.498], ["O", 0.9576, 0.7494, 0.6772], ["Nd", 0.472, 0.9823, 0.7389], ["O", 0.5665, 0.3613, 0.4442], ["N", 0.4607, 0.9055, 0.2695], ["Nd", 0.7016, 0.6909, 0.4163], ["N", 0.4122, 0.1543, 0.7054], ["Nd", 0.7452, 0.55, 0.2756], ["O", 0.2083, 0.4654, 0.8229], ["Zn", 0.854, 0.9731, 0.3185], ["Nd", 0.62, 0.196, 0.8565], ["O", 0.1293, 0.7916, 0.3248], ["Nd", 0.1447, 0.1017, 0.864], ["Zn", 0.7891, 0.2539, 0.6044], ["N", 0.3015, 0.091, 0.414], ["Zn", 0.3237, 0.2016, 0.6583], ["Zn", 0.2139, 0.7522, 0.3794], ["Nd", 0.7294, 0.3732, 0.3801], ["Zn", 0.0439, 0.5239, 0.4407], ["Zn", 0.0004, 0.5105, 0.5597], ["Zn", 0.9918, 0.8198, 0.358], ["O", 0.6653, 0.5188, 0.6153], ["Zn", 0.3752, 0.4877, 0.5906], ["O", 0.9843, 0.4007, 0.6173], ["Nd", 0.0247, 0.3276, 0.355], ["O", 0.7248, 0.6322, 0.5092], ["O", 0.4617, 0.5975, 0.7641], ["Nd", 0.2142, 0.5911, 0.7533], ["Zn", 0.1582, 0.1451, 0.2899], ["Nd", 0.1653, 0.8296, 0.6377], ["O", 0.6677, 0.8242, 0.5693], ["O", 0.6923, 0.8348, 0.3569], ["O", 0.3124, 0.2784, 0.8073], ["O", 0.1288, 0.7267, 0.4437], ["N", 0.1035, 0.4899, 0.5055], ["O", 0.4918, 0.951, 0.6391], ["Zn", 0.0224, 0.8238, 0.8152], ["O", 0.7583, 0.095, 0.567], ["Zn", 0.5251, 0.1456, 0.6406], ["Nd", 0.6478, 0.9927, 0.4069], ["Nd", 0.9336, 0.9088, 0.7256], ["Nd", 0.0439, 0.0696, 0.4365], ["O", 0.2302, 0.9257, 0.5211], ["O", 0.1265, 0.9931, 0.7784], ["N", 0.0839, 0.0773, 0.2233], ["Nd", 0.8116, 0.7434, 0.6019], ["O", 0.3951, 0.7988, 0.7965], ["N", 0.8983, 0.3536, 0.4195], ["O", 0.0236, 0.8799, 0.8849], ["Nd", 0.7056, 0.9694, 0.6484], ["H", 0.1533, 0.1395, 0.198], ["H", 0.0675, 0.9835, 0.2156], ["H", 0.8416, 0.4989, 0.179], ["H", 0.3287, 0.1238, 0.2356], ["H", 0.491, 0.5978, 0.8999], ["H", 0.1876, 0.3594, 0.9232], ["H", 0.6918, 0.9032, 0.9135], ["H", 0.8077, 0.4546, 0.8954]]}, "structure_after_r2scan": {"lattice_angstrom": [[11.424, 0.0, 0.0], [-5.712, 9.894, 0.0], [0.0, 0.0, 26.868]], "sites_fractional": [["W", 0.1412, 0.6544, 0.0532], ["Se", 0.8067, 0.3206, 0.9908], ["Se", 0.8073, 0.3203, 0.1151], ["W", 0.3079, 0.9876, 0.0534], ["Se", 0.9739, 0.6549, 0.9907], ["Se", 0.9758, 0.656, 0.1149], ["W", 0.14, 0.1537, 0.0539], ["Se", 0.8063, 0.8211, 0.9935], ["Se", 0.8088, 0.8208, 0.1171], ["W", 0.3061, 0.4871, 0.0544], ["Se", 0.9708, 0.1509, 0.992], ["Se", 0.9735, 0.1555, 0.1157], ["W", 0.4739, 0.8215, 0.0547], ["Se", 0.1409, 0.4875, 0.9913], ["Se", 0.1387, 0.4872, 0.116], ["W", 0.4746, 0.3214, 0.0544], ["Se", 0.1414, 0.9888, 0.991], ["Se", 0.1419, 0.9871, 0.1154], ["W", 0.6402, 0.6537, 0.0553], ["Se", 0.3078, 0.3208, 0.9924], ["Se", 0.3069, 0.3206, 0.1164], ["W", 0.8054, 0.987, 0.0552], ["Se", 0.474, 0.6545, 0.993], ["Se", 0.4727, 0.654, 0.1171], ["W", 0.6405, 0.1537, 0.0536], ["Se", 0.3087, 0.8211, 0.9912], ["Se", 0.3061, 0.8207, 0.1162], ["W", 0.8071, 0.4879, 0.0532], ["Se", 0.4747, 0.1554, 0.9913], ["Se", 0.4741, 0.1537, 0.116], ["W", 0.9751, 0.8219, 0.0535], ["Se", 0.6399, 0.4889, 0.9918], ["Se", 0.6411, 0.487, 0.1167], ["W", 0.9737, 0.3209, 0.0531], ["Se", 0.6403, 0.9864, 0.9921], ["Se", 0.6395, 0.9883, 0.1173], ["Nd", 0.5634, 0.5755, 0.6936], ["Zn", 0.8062, 0.9562, 0.5275], ["Nd", 0.3728, 0.6329, 0.4336], ["O", 0.8915, 0.4283, 0.3125], ["Nd", 0.7094, 0.1199, 0.2801], ["Zn", 0.273, 0.6121, 0.545], ["Zn", 0.0348, 0.3528, 0.8525], ["Zn", 0.4384, 0.4141, 0.2825], ["N", 0.8311, 0.7416, 0.7975], ["O", 0.4834, 0.5538, 0.392], ["O", 0.1231, 0.3743, 0.7272], ["N", 0.7678, 0.9512, 0.2584], ["Zn", 0.0698, 0.5964, 0.3171], ["Nd", 0.7968, 0.7149, 0.8803], ["Zn", 0.1608, 0.2995, 0.7815], ["O", 0.8228, 0.6309, 0.3576], ["O", 0.5393, 0.61, 0.8671], ["O", 0.7432, 0.4762, 0.872], ["O", 0.9493, 0.9114, 0.5426], ["Zn", 0.917, 0.092, 0.2227], ["Zn", 0.5756, 0.6791, 0.5232], ["Nd", 0.3804, 0.9968, 0.337], ["O", 0.9471, 0.8358, 0.431], ["N", 0.1606, 0.5742, 0.2549], ["N", 0.9831, 0.1641, 0.8127], ["O", 0.8472, 0.4975, 0.2169], ["O", 0.1057, 0.7124, 0.8057], ["O", 0.6555, 0.2116, 0.7711], ["O", 0.1418, 0.0064, 0.6435], ["N", 0.2947, 0.2938, 0.6086], ["O", 0.4115, 0.8463, 0.3981], ["Nd", 0.6045, 0.8137, 0.8025], ["Nd", 0.1256, 0.3309, 0.6483], ["N", 0.3876, 0.5334, 0.5183], ["N", 0.3747, 0.5695, 0.6497], ["Nd", 0.8673, 0.2365, 0.7434], ["O", 0.8434, 0.043, 0.4617], ["O", 0.5636, 0.3764, 0.3229], ["O", 0.9406, 0.1143, 0.6795], ["Zn", 0.2129, 0.373, 0.4978], ["Zn", 0.4882, 0.1545, 0.4481], ["O", 0.6057, 0.0998, 0.4755], ["O", 0.9779, 0.6537, 0.5825], ["O", 0.3222, 0.1157, 0.2812], ["O", 0.0388, 0.0133, 0.3458], ["Nd", 0.1745, 0.0905, 0.5632], ["Nd", 0.8593, 0.5014, 0.6599], ["O", 0.8723, 0.3529, 0.8358], ["O", 0.1251, 0.2956, 0.906], ["O", 0.3232, 0.7749, 0.5768], ["O", 0.7038, 0.486, 0.7242], ["Zn", 0.2246, 0.4605, 0.2731], ["Nd", 0.388, 0.3265, 0.3886], ["Nd", 0.581, 0.7699, 0.2872], ["Zn", 0.3232, 0.1394, 0.7688], ["Zn", 0.2509, 0.9343, 0.4612], ["O", 0.1839, 0.3064, 0.4194], ["O", 0.8902, 0.2451, 0.2277], ["O", 0.9652, 0.4836, 0.7302], ["Zn", 0.6068, 0.296, 0.7183], ["Nd", 0.8607, 0.54, 0.7893], ["O", 0.8001, 0.3701, 0.5458], ["O", 0.603, 0.1403, 0.3571], ["Zn", 0.9709, 0.4333, 0.2373], ["Nd", 0.6165, 0.3916, 0.5392], ["O", 0.6738, 0.9729, 0.7383], ["O", 0.5884, 0.7875, 0.4619], ["Zn", 0.3941, 0.4853, 0.82], ["O", 0.3897, 0.0533, 0.8192], ["O", 0.4846, 0.1582, 0.571], ["O", 0.8389, 0.1262, 0.3482], ["O", 0.2749, 0.7803, 0.6934], ["N", 0.7191, 0.24, 0.669], ["O", 0.0834, 0.1919, 0.5142], ["O", 0.1712, 0.5623, 0.3781], ["O", 0.573, 0.5789, 0.2542], ["Zn", 0.3877, 0.7412, 0.6442], ["Nd", 0.9797, 0.7437, 0.5033], ["O", 0.6451, 0.0331, 0.8572], ["Zn", 0.2793, 0.8628, 0.821], ["N", 0.2572, 0.3397, 0.3066], ["O", 0.7507, 0.8927, 0.8817], ["Nd", 0.5161, 0.9795, 0.5505], ["O", 0.7409, 0.7917, 0.6743], ["Zn", 0.8239, 0.0844, 0.8478], ["Zn", 0.3072, 0.7517, 0.256], ["Nd", 0.8906, 0.2507, 0.4998], ["O", 0.9598, 0.7416, 0.6718], ["Nd", 0.4781, 0.9847, 0.7332], ["O", 0.5761, 0.3569, 0.4442], ["N", 0.4657, 0.9006, 0.2759], ["Nd", 0.7046, 0.6871, 0.4198], ["N", 0.418, 0.1564, 0.7047], ["Nd", 0.7425, 0.5447, 0.2815], ["O", 0.216, 0.4779, 0.824], ["Zn", 0.8617, 0.9732, 0.3226], ["Nd", 0.6154, 0.2061, 0.8496], ["O", 0.1375, 0.7896, 0.3337], ["Nd", 0.1245, 0.1079, 0.8585], ["Zn", 0.7998, 0.2568, 0.605], ["N", 0.3091, 0.0863, 0.4189], ["Zn", 0.331, 0.2071, 0.659], ["Zn", 0.2182, 0.7503, 0.3898], ["Nd", 0.7354, 0.3676, 0.3826], ["Zn", 0.0508, 0.5245, 0.4467], ["Zn", 0.0046, 0.5094, 0.5582], ["Zn", 0.9951, 0.8151, 0.3627], ["O", 0.6655, 0.5128, 0.6144], ["Zn", 0.3891, 0.4833, 0.5901], ["O", 0.9914, 0.4096, 0.6187], ["Nd", 0.0332, 0.3276, 0.3635], ["O", 0.7294, 0.6303, 0.5091], ["O", 0.4787, 0.6078, 0.7642], ["Nd", 0.2085, 0.6044, 0.7544], ["Zn", 0.1618, 0.1406, 0.2938], ["Nd", 0.1685, 0.8222, 0.6295], ["O", 0.665, 0.824, 0.572], ["O", 0.6981, 0.8346, 0.3612], ["O", 0.3108, 0.283, 0.8091], ["O", 0.1347, 0.727, 0.453], ["N", 0.1116, 0.4798, 0.5087], ["O", 0.5091, 0.9565, 0.6421], ["Zn", 0.0269, 0.8342, 0.813], ["O", 0.7623, 0.0928, 0.5682], ["Zn", 0.5355, 0.1547, 0.6394], ["Nd", 0.6556, 0.9895, 0.4103], ["Nd", 0.9688, 0.9248, 0.7126], ["Nd", 0.0488, 0.067, 0.4375], ["O", 0.2012, 0.9193, 0.5294], ["O", 0.1273, 0.0077, 0.7779], ["N", 0.086, 0.0921, 0.2244], ["Nd", 0.8093, 0.7359, 0.6012], ["O", 0.4014, 0.8085, 0.7918], ["N", 0.903, 0.3543, 0.4239], ["O", 0.0224, 0.8874, 0.8834], ["Nd", 0.7211, 0.9763, 0.6505], ["H", 0.1598, 0.1573, 0.201], ["H", 0.0695, 0.9986, 0.2156], ["H", 0.8288, 0.4946, 0.1819], ["H", 0.3204, 0.0976, 0.2462], ["H", 0.4978, 0.6123, 0.898], ["H", 0.2116, 0.3782, 0.9057], ["H", 0.6856, 0.9085, 0.899], ["H", 0.8116, 0.4517, 0.8804]]}, "definitions": "The barrier for holes is the channel's valence edge less the insulator's, and that for electrons is the insulator's conduction edge less the channel's. By our own rule, the glass's valence edge passes over one filled level for every 20 anions, which in oxides usually puts it 0.2 to 0.7 eV under the highest, and with nitrogen can put it further. Its conduction edge passes over up to as many empty levels that are spread over fewer than ten atoms.", "run_times": ["r²SCAN and HSE06 on the channel in our DFT code, 2 runs (3 to 12 atoms): 24 to 45 s each on 16 vCPUs (AMD EPYC, Intel Xeon).", "melt, quench and vibrations of the glass with PET-MAD, 6 runs (111 atoms): 987 to 1,291 s each on 4 vCPUs (Intel Xeon).", "r²SCAN relaxation of the glass in our DFT code, with no result: 482 s on 16 vCPUs (AMD EPYC).", "r²SCAN relaxation of the glass in our DFT code, 5 runs (111 atoms): 195 to 603 s each on 16 vCPUs (AMD EPYC).", "levels of the glass in our DFT code, once with HSE06 and twice with dielectric-dependent PBE0, 5 runs (111 atoms): 433 to 662 s each on 16 vCPUs (AMD EPYC, Intel Xeon).", "melt and quench of the film with PET-MAD, 16 runs (144 atoms): 1,011 to 2,957 s each on 4 vCPUs (AMD EPYC, Intel Xeon).", "relaxation of the sheet on the film with PET-MAD and D3, 16 runs (180 atoms): 258 to 596 s each on 4 vCPUs (AMD EPYC, Intel Xeon).", "r²SCAN+rVV10 relaxation of the stack in our DFT code, 16 runs (180 atoms): 125 to 251 s each on 16 vCPUs (AMD EPYC)."]}